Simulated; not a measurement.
{"formula": "VWIr6", "space_group": "P4/mmm", "property": "relaxed structure and formation energy", "method": {"name": "r²SCAN", "program": "dft", "known_error": "On alloys and other crystals with few anions or none in our tests, it missed measured formation enthalpies by 0.05 eV per atom and volumes by 1.5% on average. Its competing phases and elements may have used any of our builds. Put on one zero, their energies agreed within 0.13 meV per atom in nine of ten, but about one magnetic run in fifty ended in another state."}, "notes": ["A learned potential took the relaxation's first steps, and DFT finished it. No distortion of lower symmetry was looked for, except any that an order of spins or orbitals brings, so the crystal may be unstable against one.", "The values with spin–orbit coupling rest on a further run, with no atom moved. All the others leave it out.", "The hull is built from a list of measured and predicted phases of these elements, in the same method. Most of those were relaxed by a learned potential and then loosely by DFT, which in a few left the potential's cell as it was.", "In our tests the cohesive energies of 22 transition metals missed by 0.4 eV per atom on average, and a compound carries its elements' errors in proportion.", "The states at the Fermi level are averaged over about 0.1 eV.", "A label such as Ir1 counts that element's sites, in the structure's order.", "The formation energy is relative to bcc V, bcc W and fcc Ir.", "Our list of phases has no other structure of this formula, so none was compared.", "This is the lowest state found from seven collinear starts. The list's distances and energies, per V, are from rougher runs with fewer k-points, on the structure relaxed from parallel spins."], "caution": "Some of these results are doubtful; see the notes after them.", "values": {"formation_energy_eV_per_atom": -0.43, "energy_above_hull_meV_per_atom": 30, "cohesive_energy_eV_per_atom": 7.35, "band_gap_eV": 0.0, "states_at_fermi_level_per_eV_per_atom": 0.5, "unenhanced_sommerfeld_coefficient_mJ_per_K2_per_mol_of_atoms": 1.17, "density_g_per_cm3": 20.34, "volume_Å3_per_atom": 14.16, "magnetic_order": "none", "list_of_orders": [{"order": "parallel spins (0.7 μB on V)", "energy_meV_per_magnetic_atom": 0}, {"order": "no moments", "energy_meV_per_magnetic_atom": 3.9}, {"order": "spins opposed in all of the V–V pairs at 5.43 Å (0.6 μB on V)", "energy_meV_per_magnetic_atom": 13.5}], "formation_energy_with_spin_orbit_eV_per_atom": -0.426, "band_gap_with_spin_orbit_eV": 0.0, "states_at_fermi_level_with_spin_orbit_per_eV_per_atom": 0.51, "dimensions_of_bonding": 3, "is_polar": false, "nearest_neighbours_Å": {"Ir–Ir": 2.7, "V–Ir": 2.71, "W–Ir": 2.72}, "neighbours": {"V": "12 Ir (8 at 2.71 and 4 at 2.72 Å) [cuboctahedron]", "W": "12 Ir at 2.72 Å [cuboctahedron]", "Ir1": "2 V at 2.72 Å, 2 W at 2.72 Å and 8 Ir at 2.72 Å [cuboctahedron]", "Ir2": "8 Ir (2 at 2.70, 4 at 2.72 and 2 at 2.73 Å), 2 V at 2.71 Å and 2 W at 2.72 Å [cuboctahedron]"}, "shortest_distances_of_other_pairs_Å": {"V–W": 3.84, "V–V": 3.84, "W–W": 3.84}, "lowest_mixture_of_other_formulas": [{"formula": "VIr3", "space_group": "P6_3/mmc", "share_of_atoms": 0.5, "formation_energy_eV_per_atom": -0.554, "structure_is_from": "the Materials Project"}, {"formula": "WIr3", "space_group": "P6_3/mmc", "share_of_atoms": 0.5, "formation_energy_eV_per_atom": -0.367, "structure_is_from": "the Materials Project"}], "energy_above_that_mixture_meV_per_atom": 30}, "structure": {"cell": {"a": 5.431, "c": 3.842}, "sites": [["V", "1a", 0, 0, 0], ["W", "1c", 0.5, 0.5, 0], ["Ir", "2f", 0, 0.5, 0], ["Ir", "4k", 0.2485, 0.2485, 0.5]], "relaxed_in": "r²SCAN", "before_relaxation": {"source": "a calculated one from the Alexandria database", "space_group": "P4/mmm", "cell": {"a": 5.472, "c": 3.869}, "sites": [["V", "1a", 0, 0, 0], ["W", "1c", 0.5, 0.5, 0], ["Ir", "2f", 0, 0.5, 0], ["Ir", "4k", 0.2485, 0.2485, 0.5]]}}, "notes_on_the_results": {"notes": ["The VIr₃ in the mixture lies 19 meV per atom below a measured form, which is in space group Pm-3m (COD 1538096).", "With fewer k-points, parallel spins kept moments of up to 0.7 μB, which their final run lost."]}, "run_times": {"relaxation_and_ground_state": ["The learned potential PET-OMat, first guess at the structure, which DFT may not use (8 atoms): 7 s on 4 vCPUs (Intel Xeon).", "r²SCAN single point, 12 runs: from 6 s (8 atoms, 300 k-points, light settings) to 72 s (8 atoms, 784 k-points, spin-polarised) on 4 vCPUs (AMD EPYC), summing to 5.2 min.", "r²SCAN single point (16 atoms, 192 k-points, spin-polarised, light settings): 20 s on 16 vCPUs (AMD EPYC).", "r²SCAN relaxation, 3 runs (8 atoms): from 7 s (784 k-points, 3 steps) to 11 s (320 k-points, spin-polarised, 5 steps) on 16 vCPUs, summing to 27 s.", "r²SCAN relaxation (8 atoms, 320 k-points, 4 steps): 21 s on 4 vCPUs (AMD EPYC).", "r²SCAN single point (16 atoms, 150 k-points, spin-polarised, light settings): 97 s on 4 vCPUs (AMD EPYC).", "r²SCAN single point (16 atoms, 160 k-points, spin-polarised, light settings): 5.2 min on 16 vCPUs (AMD EPYC).", "r²SCAN single point with band energies (8 atoms, 350 k-points, bands at 198 k-points): 17 s on 4 vCPUs (AMD EPYC).", "r²SCAN single point with density of states (8 atoms, 250 k-points, 2,000-point k-mesh for the density of states): 20 s on 4 vCPUs (AMD EPYC).", "r²SCAN+SOC single point with density of states (8 atoms, 250 k-points, 2,000-point k-mesh for the density of states): 17 s on 16 vCPUs (AMD EPYC).", "Together these used 2.2 vCPU-hours."]}}